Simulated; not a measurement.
{"formula": "WAl6", "space_group": "Cmcm", "property": "plasma frequency and Fermi velocity", "method": {"name": "r²SCAN", "program": "The DFT code and BoltzTraP2 26.3.1", "known_error": "In our tests on 28 metals, its plasma frequencies missed the measured ones by 13% in the median and were mostly too high, most of all in the magnets Fe and FeSn, at 1.7 and 2.6 times the measured."}, "notes": ["BoltzTraP2 interpolated the bands from 414 irreducible k-points. The sums over the Fermi surface are at 300 K, without spin–orbit coupling. The plasma frequency is Drude's, unscreened. All electrons are taken to have one mean free path λ, which isn't calculated. Correlations that make electrons heavier are left out."], "values": {"plasma_frequency_eV": 3.28, "rms_fermi_velocity_1e5_m_per_s": 4.37, "resistivity_times_mean_free_path_1e-16_ohm_m2": 22.2, "lowest_plasma_frequency_eV": 3.11, "highest_plasma_frequency_eV": 3.6, "resistivity_times_mean_free_path_along_best_axis_1e-16_ohm_m2": 17.6, "resistivity_times_mean_free_path_along_worst_axis_1e-16_ohm_m2": 27.2}, "structure": {"cell": {"a": 7.669, "b": 6.763, "c": 9.029}, "sites": [["W", "4c", 0, 0.0484, 0.25], ["Al", "8e", 0.1735, 0, 0], ["Al", "8f", 0, 0.3763, 0.1044], ["Al", "8g", 0.18, 0.7131, 0.25]], "relaxed_in": "r²SCAN", "starting_structure": "a calculated one from the Alexandria database"}, "ground_state": {"method": "r²SCAN", "program": "dft", "energy_above_hull_meV_per_atom": 125, "magnetic_order": "none"}, "notes_on_the_results": {"notes": ["The plasma frequency is 3.60 eV along c, 3.11 along a and 3.11 along b, with a root mean square of 3.28. On their own k-mesh, these sums have 0.36 states per eV and atom at the Fermi level.", "The resistivity times λ is 17.6 × 10⁻¹⁶ Ω m² along c, 24.1 along a and 27.2 along b, with a harmonic mean of 22.2."]}, "run_times": {"this_property": ["r²SCAN single point with band energies, 5 runs (14 atoms, 192 k-points): from 8 s (bands at 69 k-points) to 32 s (bands at 171 k-points) on 16 vCPUs, summing to 68 s.", "BoltzTraP2, band interpolation and Boltzmann transport, 3 runs (14 atoms, 7 bands): from 4 s (69 irreducible k-points) to 5 s (414 irreducible k-points) on 4 vCPUs (AMD EPYC), summing to 13 s.", "Together these used 19 vCPU-minutes."]}}